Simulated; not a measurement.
{"formula": "CsRbSiOSeS", "space_group": "C2/m", "property": "electric field gradients and quadrupole couplings", "method": {"name": "r²SCAN+rVV10", "program": "dft", "known_error": "In our tests on 74 crystals, 83 quadrupole couplings of various elements lay typically 10% from the measured ones, and within 25% four times in five, though small ones can be far off."}, "notes": ["The gradients are for atoms at rest. Vzz is the tensor's principal value of largest size. A coupling is the size of eQVzz/h, for the isotope's tabulated quadrupole moment Q (Stone, IAEA, INDC(NDS)-0833, 2021).", "The remaining notes are on the crystal's structure and ground state.", "The gap in r²SCAN+rVV10 is typically 20 to 30% too narrow, by our tests."], "caution": "Some of these results are doubtful; see the notes after them.", "values": {"sites": {"Cs": {"Vzz_1e21_V_per_m2": 8.22, "asymmetry": 0.88, "isotope": "133Cs", "quadrupole_coupling_size_MHz": 0.681, "highest_NQR_line_MHz": 0.134}, "Rb": {"Vzz_1e21_V_per_m2": 4.13, "asymmetry": 0.06, "Vzz_axis": "towards a neighbouring S", "isotope": "87Rb", "quadrupole_coupling_size_MHz": 13.3, "highest_NQR_line_MHz": 6.67}, "Si": {"Vzz_1e21_V_per_m2": 3.23, "asymmetry": 0.37}, "O": {"Vzz_1e21_V_per_m2": 6.57, "asymmetry": 0.79, "isotope": "17O", "quadrupole_coupling_size_MHz": 4.07, "highest_NQR_line_MHz": 1.11}, "Se": {"Vzz_1e21_V_per_m2": 25.8, "asymmetry": 0.28}, "S": {"Vzz_1e21_V_per_m2": 10.8, "asymmetry": 0.16, "isotope": "33S", "quadrupole_coupling_size_MHz": 18.2, "highest_NQR_line_MHz": 9.14}}}, "structure": {"cell": {"a": 14.121, "b": 6.905, "c": 9.563, "beta": 129.8}, "sites": [["Cs", "4i", 0.0654, 0, 0.3009], ["Rb", "4i", 0.3207, 0, 0.2191], ["Si", "4i", 0.4019, 0, 0.8447], ["O", "4g", 0, 0.3278, 0], ["Se", "4i", 0.2215, 0, 0.7848], ["S", "4i", 0.39, 0, 0.6177]], "relaxed_in": "r²SCAN+rVV10", "starting_structure": "a calculated one from the Open Quantum Materials Database"}, "ground_state": {"method": "r²SCAN+rVV10", "program": "dft", "energy_above_hull_meV_per_atom": 61, "magnetic_order": "none"}, "notes_on_the_results": {"notes": ["Where the asymmetry is near 1, Vzz's sign and axis say little."]}, "run_times": {"this_property": ["r²SCAN+rVV10 single point with electric field gradients (12 atoms, 120 k-points): 20 s on 16 vCPUs (Intel Xeon)."]}}